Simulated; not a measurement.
{"formula": "C4N5S3", "space_group": "P-1", "property": "orbital make-up of the electronic states", "method": {"name": "r²SCAN+rVV10, with Löwdin's projections of the states", "program": "our DFT code", "known_error": "In our tests on 61 crystals, our DFT code and VASP agreed within 0.05 eV on a centre and 1 point on a share nine times in ten, but another choice of orbitals often changes a share by 10 to 60% of itself, and typically moves a centre by 0.1 eV, or by 0.3 for an early metal's d and 0.7 for a metal's p."}, "notes": ["Our DFT code projects the states on free atoms' orbitals, made orthogonal by Löwdin's method, and our own script averages over energy, so counts and shares are approximate.", "A shell's centre is the mean energy of the middle 80% of its filled states, over all its element's atoms, and its marks are the means around their 10% and 90% points. Its count includes its share of the bonds, so a formally empty shell has one too.", "Energies are from the valence-band top, and states are counted down to −12 eV. A shell may have gaps between its marks, so its centre is a mean and needn't be a level. Weight in a distant band can pull a mark far out, and the centre too.", "The shares of the highest filled and the lowest empty state are means over any states that are degenerate with them. Those within 0.3 eV can differ, since a flatter band nearby can outweigh that state.", "The rest of the states lies in shells that aren't named, such as most elements' outer s, or in no orbital, as between the atoms.", "The remaining notes are on the crystal's structure and ground state.", "A real form can lie above another if it is made at high pressure or temperature. DFT can also misrank two forms, as r²SCAN puts rutile above anatase, and hcp Co above bcc.", "r²SCAN+rVV10 can choose the wrong magnetic order, or give one to a crystal that really has none."], "caution": "Some of these results are doubtful; see the notes after them.", "values": {"filled_shells": {"C 2p": {"electrons_per_atom": 2.3, "centre_eV": -7.0, "lower_mark_eV": -11.2, "upper_mark_eV": -2.5}, "N 2p": {"electrons_per_atom": 3.4, "centre_eV": -4.62, "lower_mark_eV": -8.9, "upper_mark_eV": -1.9}, "S 3p": {"electrons_per_atom": 3.2, "centre_eV": -4.91, "lower_mark_eV": -8.5, "upper_mark_eV": -1.8}}, "shares_within_0.3_eV_of_the_valence_band_top_percent": {"N 2p": 51, "S 3p": 40, "C 2p": 5, "the rest": 3}, "shares_within_0.3_eV_of_the_conduction_band_bottom_percent": {"N 2p": 58, "S 3p": 32, "C 2p": 6, "the rest": 4}, "shares_of_the_highest_filled_state_percent": {"N 2p": 51, "S 3p": 40, "C 2p": 6, "the rest": 3}, "shares_of_the_lowest_empty_state_percent": {"N 2p": 56, "S 3p": 33, "C 2p": 6, "the rest": 4}}, "structure": {"cell": {"a": 4.275, "b": 8.328, "c": 9.695, "alpha": 70.96, "beta": 88.53, "gamma": 86.51}, "sites": [["C", "2i", 0.0502, 0.0139, 0.2849], ["C", "2i", 0.0765, 0.8607, 0.8461], ["C", "2i", 0.1928, 0.3384, 0.199], ["C", "2i", 0.3138, 0.2138, 0.3311], ["N", "2i", 0.0021, 0.6963, 0.8898], ["N", "2i", 0.0479, 0.1418, 0.6925], ["N", "2i", 0.2473, 0.0522, 0.3745], ["N", "2i", 0.2713, 0.9246, 0.9179], ["N", "2i", 0.4595, 0.504, 0.6828], ["S", "2i", 0.2802, 0.1266, 0.826], ["S", "2i", 0.3289, 0.5378, 0.1708], ["S", "2i", 0.4479, 0.7001, 0.5731]], "relaxed_in": "r²SCAN+rVV10", "starting_structure": "a measured one from the Crystallography Open Database"}, "ground_state": {"method": "r²SCAN+rVV10", "program": "our DFT code", "energy_above_hull_meV_per_atom": 361, "magnetic_order": "antiferromagnetic"}, "notes_on_the_results": {"notes": ["What a shell has below the lowest energy that is counted, as in the 2s bands of N, O and F, is left out, so its count can be short. That limit may run through a band here, so the marks and centres of C 2p may depend on it.", "The remaining notes are on the crystal's structure and ground state.", "Another structure of this formula, in space group P2_1/c, made of separate C₄N₅S₃ molecules whose atoms are bonded differently, lies 63 meV per atom below the crystal.", "Where a spin is spread over several atoms, as here, the gap in r²SCAN+rVV10 was typically about half of HSE06's in our tests."]}, "run_times": {"this_property": ["Our DFT code, r²SCAN+rVV10 single point with density of states (48 atoms, 4×4×4 k-mesh, 336-point k-mesh for the density of states, spin-polarised): 4.8 min on 16 vCPUs (AMD EPYC)."]}}